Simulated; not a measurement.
{"formula": "ZnGeP2", "space_group": "I-42d", "property": "a first look at the phonon spectrum and its stability", "method": {"name": "harmonic phonons in a learned potential, starting from the crystal as relaxed in r²SCAN", "program": "the learned potential PET-OMAD", "settings": {"potential": "PET-OMAD"}, "run_in": "PET-OMAD", "by_quantity": ["standard entropy: PET-OMAD, harmonic, on a structure that the potential relaxed and DFT didn't, at 298 K", "heat capacity: PET-OMAD, harmonic, at constant volume, on a structure that the potential relaxed and DFT didn't, at 298 K", "highest phonon at Γ without LO–TO splitting: PET-OMAD, harmonic, on a structure that the potential relaxed and DFT didn't"], "in_general": "The potential, and not DFT, relaxes the crystal. Force constants come from moving each atom in a supercell. A potential has no electric fields or spins, so the LO–TO splitting is missing. In PET-MAD, 14 of 217 non-magnetic crystals known at room temperature have imaginary modes, and nine in ten of the stable ones' entropies lie within 8% of measured ones (CRC Handbook; Robie and Hemingway, 1995). The potential gives the forces, and no DFT is run. Our own scripts relax the crystal, and find the force constants and frequencies at the calculated wavevectors. phonopy interpolates, and the scripts sum over its modes."}, "notes": ["Dispersion: every mode's frequency in cm⁻¹ along three lines from Γ, in the reciprocal axes of the conventional cell, up to the wave that doubles the primitive cell. A point with * is interpolated."], "values": {"has_no_imaginary_phonon_by_a_learned_potential": true, "lowest_optical_phonon_at_Γ_(negative_if_imaginary)_by_a_learned_potential_in_cm⁻¹": 93, "highest_phonon_at_Γ_without_the_LO_shift_by_a_learned_potential_in_cm⁻¹": 385, "lowest_phonon_among_the_waves_that_double_the_cell_(negative_if_imaginary)_by_a_learned_potential_in_cm⁻¹": 73, "most_imaginary_phonon_(negative_or_0_if_there_is_none)_by_a_learned_potential_in_cm⁻¹": 0, "top_of_the_phonon_spectrum_by_a_learned_potential_in_cm⁻¹": 388, "mean_phonon_frequency_by_a_learned_potential_in_cm⁻¹": 240, "ratio_of_the_lowest_phonon_gap's_upper_edge_to_its_lower_(1_if_there_is_no_gap)_by_a_learned_potential": 1.29, "zero-point_energy_by_a_learned_potential_in_meV_per_atom": 44.6, "vibrational_entropy_at_298_K_by_a_learned_potential_in_J/(K·mol_of_atoms)": 26.9, "harmonic_heat_capacity_at_298_K_by_a_learned_potential_in_J/(K·mol_of_atoms)": 21.9}, "structure": {"cell": {"a": 5.447, "c": 10.73}, "sites": [["Zn", "4a", 0, 0, 0], ["Ge", "4b", 0, 0, 0.5], ["P", "8d", 0.2542, 0.25, 0.125]], "relaxed_in": "r²SCAN", "starting_structure": "a measured one from the Crystallography Open Database"}, "notes_on_the_results": {"notes": ["Harmonic phonons in the learned potential PET-OMAD, which learned PBEsol, from moving each atom in a supercell at least 15 Å across. The potential itself relaxed the crystal, to 19.70 Å³ per atom, and every value here is for that structure, which DFT didn't relax. The potential has no electric fields, so a polar insulator's LO–TO splitting is missing, and the top of its spectrum may be too low.", "Stability: no mode is imaginary at the wavevectors that were calculated, and the interpolation finds none between them, though it can miss a weak instability to a uniform strain.", "At Γ the optical modes are at 93 (×2), 119, 120, 136 (×2), 201 (×2), 237, 320, 323, 327 (×2), 337, 356 (×2), 357, 367 (×2), 376 and 385 cm⁻¹. The whole spectrum's top is 388 cm⁻¹.", "On the zone's boundary, where a wave doubles the cell, the lowest mode at each point is 73 cm⁻¹ at q = (1/2, 1/2, 0), 83 cm⁻¹ at q = (0, 0, 1) and 84 cm⁻¹ at q = (1/2, 0, 1/2). The softest has 46% of its kinetic energy on Zn, 28% on Ge and 26% on P, and moves the atoms mostly perpendicular to c. Zn moves furthest. Here q is in the reciprocal axes of the conventional cell.", "Branches, with each element's share of their kinetic energy: 12 from 0 to 237 cm⁻¹ (43% Zn, 38% Ge, 18% P); 12 from 306 to 388 cm⁻¹ (82% P, 12% Ge). The gap between them is 69 cm⁻¹ wide, and the frequency of its upper edge is 1.29 times that of its lower edge.", "The mean frequency is 240 cm⁻¹. By element it is 155 for Zn, 191 for Ge and 307 for P. At 298 K the root-mean-square displacement along one axis, averaged over all directions, is 0.098 Å for Zn, 0.084 Å for Ge and 0.085 Å for P.", "The zero-point energy is 44.6 meV per atom, and the vibrational free energy, with it, is 4 meV per atom at 298 K, −108 at 600 K and −315 at 1000 K. At 298 K the entropy is 26.9 and the heat capacity at constant volume 21.9 J/(K·mol of atoms), which is 88% of 3R. These leave out anharmonicity, thermal expansion and any part of the electrons or spins.", "Along (ζ, 0, 0), ζ = 0: 0 (×3), 93 (×2), 119, 120, 136 (×2), 201 (×2), 237, 320, 323, 327 (×2), 337, 356 (×2), 357, 367 (×2), 376, 385; ζ = 1/4*: 48, 55, 82, 101, 103, 113, 119, 134, 134, 194, 196, 224, 314, 323, 330, 330, 334, 341, 358, 364, 373, 373, 379, 386; ζ = 1/2: 82, 86, 87, 92, 116, 122, 127, 133, 157, 181, 186, 204, 306, 322, 324, 336, 336, 342, 358, 358, 378, 379, 381, 386; ζ = 3/4*: 86, 86, 91, 99, 100, 106, 111, 115, 165, 166, 208, 216, 313, 320, 331, 336, 345, 351, 359, 361, 372, 376, 378, 378; ζ = 1: 83 (×2), 83 (×2), 100 (×2), 101 (×2), 160 (×2), 226 (×2), 322 (×2), 336 (×2), 360 (×2), 360 (×2), 365 (×2), 375 (×2).", "Along (ζ, ζ, 0), ζ = 0: as above; ζ = 1/8*: 29, 38, 64, 93, 104, 115, 119, 134, 135, 198, 199, 230, 317, 323, 329, 329, 335, 345, 357, 363, 369, 372, 378, 386; ζ = 1/4: 54, 75, 92, 96, 103, 118, 120, 123, 136, 196, 201, 218, 313, 323, 330, 332, 337, 342, 358, 362, 373, 375, 379, 388; ζ = 3/8*: 74, 81, 83, 91, 94, 96, 108, 134, 157, 196, 212, 215, 313, 322, 329, 330, 347, 350, 359, 361, 369, 373, 379, 384; ζ = 1/2: 73 (×2), 78 (×2), 88 (×2), 124 (×2), 182 (×2), 219 (×2), 318 (×2), 329 (×2), 358 (×2), 361 (×2), 364 (×2), 377 (×2).", "Along (0, 0, ζ), ζ = 0: as above; ζ = 1/4*: 29 (×2), 43, 93 (×2), 117, 118, 130 (×2), 205 (×2), 231, 322, 325, 326 (×2), 344, 356 (×2), 358, 366 (×2), 376, 385; ζ = 1/2: 53 (×2), 82, 91 (×2), 112, 112, 118 (×2), 215 (×2), 215, 324 (×2), 327, 331, 354, 357 (×2), 360, 366 (×2), 375, 385; ζ = 3/4*: 72 (×2), 88 (×2), 103, 105, 106 (×2), 124, 191, 223 (×2), 323 (×2), 332, 337, 357, 359 (×2), 362, 365 (×2), 372, 382; ζ = 1: 83 (×2), 83 (×2), 100 (×2), 101 (×2), 160 (×2), 226 (×2), 322 (×2), 336 (×2), 360 (×2), 360 (×2), 365 (×2), 375 (×2)."]}, "run_times": {"this_calculation": ["The learned potential PET-OMAD, relaxation, and finite-displacement phonons in a supercell (256 atoms, 48 displacements): 34 s on 4 vCPUs (AMD EPYC).", "phonopy, phonon spectrum and thermal properties from given force constants (8 atoms): 2 s on 4 vCPUs (Intel Xeon).", "phonopy, phonon dispersion from given force constants (8 atoms): 1 s on 4 vCPUs (Intel Xeon).", "Together these used 2.5 vCPU-minutes."]}}